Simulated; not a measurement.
{"formula": "In2SnBi2", "space_group": "C2/m", "property": "electric field gradients and quadrupole couplings", "method": {"name": "r²SCAN+rVV10", "program": "dft", "known_error": "In our tests on 74 crystals, 83 quadrupole couplings of various elements lay typically 10% from the measured ones, and within 25% four times in five, though small ones can be far off."}, "notes": ["Spin–orbit coupling is left out, which can move the gradients at and beside In, Sn and Bi. In our tests it moved some heavy elements' by next to nothing, and Bi's in Bi₂Se₃ by over half."], "caution": "Some of these results are doubtful; see the notes after them.", "structure": {"cell": {"a": 9.781, "b": 5.609, "c": 11.042, "beta": 105.94}, "sites": [["In", "4i", 0.0465, 0, 0.1424], ["In", "4i", 0.1423, 0, 0.4241], ["Sn", "4i", 0.2359, 0, 0.7077], ["Bi", "4i", 0.3385, 0, 0.0148], ["Bi", "4i", 0.4455, 0, 0.3348]], "relaxed_in": "r²SCAN+rVV10", "starting_structure": "a calculated one from the Alexandria database"}, "values": {"sites": null}, "ground_state": {"method": "r²SCAN+rVV10", "program": "dft", "energy_above_hull_meV_per_atom": 124, "magnetic_order": "none"}, "notes_on_the_results": {"notes": ["The gradients are for atoms at rest. Vzz is the tensor's principal value of largest size, in 10²¹ V/m², and η its asymmetry. C_Q is the size of eQVzz/h, for ²⁰⁹Bi, which has spin 9/2 and Q = −422 mb (arXiv:2503.19488). A site's number counts its element's sites in the structure's order. None is given as a value, since a gradient at Bi didn't settle.", "At Bi1, Vzz = −8.74 along its bonds to Bi and Sn and η = 0.09, so ²⁰⁹Bi has C_Q = 89.2 MHz and its highest NQR line at 14.9 MHz. A coarser mesh of k-points changes it by 14%.", "The gradient at Bi2 didn't settle, since its Vzz of about −1.77 changes by 0.72 on a coarser mesh of k-points.", "By Löwdin's projections, Bi1's p orbital along the axis of Vzz holds 1.03 electrons, and the two across it 0.98 each on average. These counts move charge from anions to cations, so they compare only between sites with like neighbours, and to about 0.03 electron. In our tests an imbalance of under 0.2 electron followed the gradient poorly.", "Vzz at other sites: In1 −10.9, In2 −11.5, Sn −7.13.", "At another element's site that isn't called unsure, a coarser mesh of k-points may change the gradient by up to a quarter, or by 0.04 × 10²¹ V/m² where it is small."]}, "run_times": {"this_property": ["r²SCAN+rVV10 single point with electric field gradients, 2 runs (10 atoms, 800 eV cutoff): 54 s (720 k-points) and 1.9 min (1,536 k-points) on 16 vCPUs (AMD EPYC).", "r²SCAN+rVV10 single point (10 atoms, 324 k-points): 19 s on 16 vCPUs (AMD EPYC).", "Together these used 49 vCPU-minutes."]}}